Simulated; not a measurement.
{"guest": "Ir", "face": "CoSi(100)", "about": "Ir in place of Si, from the face inwards. That bears on whether it gathers at the face of a growing film of CoSi, or is buried in it. The face was cut from the crystal with a = 4.42 Å, with Co and Si outermost. In r²SCAN+rVV10 a thinner clean slab has a lower magnetic state, which isn't used.", "method": "Plane-wave PAW DFT in VASP 6.6.1, with its usual datasets at 450 eV. rev-vdW-DF2 made the structures, from the proposals of the learned potential PET-MAD. RPBE, BEEF-vdW and r²SCAN+rVV10 are single points on those, with all lengths scaled to each one's own lattice. The face is an ideal one, in a small cell with no other defect, and energies are electronic unless they say otherwise. The slab is Co40Si40, 9.7 Å thick with its lowest 24 atoms held, in a cell of 0.78 nm² by 23.3 Å. Its k-mesh is 3×3 for structures and 4×4 shifted for energies, which are extrapolated from a Gaussian smearing of 0.2 eV, and have a dipole correction. The slab's runs have no spin, and each state was tested for a magnet from one start in rev-vdW-DF2. Against rev-vdW-DF2's, lengths are +0.9% in RPBE, +0.3% in BEEF-vdW, -0.9% in r²SCAN+rVV10. The guest is counted from solid Ir, and the atom that it replaces from solid Si, which needn't be in equilibrium with this compound.", "search": "One Si atom was replaced in each of 4 of its planes. At each site, PET-MAD relaxed 32 starts up to 1.5 Å off the site, and DFT the lowest one or two that stayed within 2.4 Å of it and left the other atoms on theirs. Any structure in which whole planes of the film had slid was set aside, even if lower, since these values are for the unfaulted film. The guest may be lower between the atoms, on top of the face, or where a neighbour has filled the site, none of which is sought here, and nor is any barrier.", "known_errors": ["Our check against measurements, mostly quoted ones, had only lone atoms in pure metals, with no halogen and only two on a lattice site. It added the interstitials' zero-point energies. For the deepest H's energy against the enthalpy of solution in the bulk, in 14 cases (H), rev-vdW-DF2 was off by a mean 0.11 eV (24% of their mean size), and by 21% in the changes between them, which met our mark. The first figure is 42% in RPBE, 52% in BEEF-vdW and 23% in r²SCAN+rVV10. For the face's state against the deepest, beside the enthalpy of segregation, in 15 cases (C, S, Si and H), rev-vdW-DF2 was off by a mean 0.29 eV (23% of their mean size), and by 56% in the changes between them, which missed our mark. The first figure is 25% in RPBE, 25% in BEEF-vdW and 30% in r²SCAN+rVV10. Those on a lattice site were off by 0.70 eV (50%) and 0.75 eV (79%), against measurements that we had marked beforehand as weak.", "In random samples, the differences between a case's states and tops moved by a mean 0.01 eV (1% of their mean size) and at most 0.10 eV, in 174 cases, with two more k-points each way in rev-vdW-DF2. Lone atoms' formation energies then moved by a mean 0.01 eV (1% of their mean size) and at most 0.14 eV, in 171 cases. The Bader charges' grid wasn't tested.", "Our DFT code, a second code with its own datasets, differed on the energies between states and tops by a mean 0.02 eV (1% of their mean size) and at most 0.14 eV, in 122 cases, and in r²SCAN+rVV10 by a mean 0.02 eV (1% of their mean size) and at most 0.15 eV, in 122 cases. It didn't repeat the formation energies.", "On lattice sites, a larger slab moved those differences in rev-vdW-DF2 by a mean 0.11 eV (13% of their mean size) and at most 0.53 eV, in 18 cases, and the formation energies by a mean 0.09 eV (5% of their mean size) and at most 0.59 eV, in 20 cases.", "Between the atoms, a larger slab moved those differences in rev-vdW-DF2 by a mean 0.08 eV (4% of their mean size) and at most 0.37 eV, in 9 cases, and the formation energies by a mean 0.05 eV (4% of their mean size) and at most 0.20 eV, in 9 cases.", "With three times the starts, on the same potential, 1 of 119 states and 1 of 15 tops were new or over 0.05 eV lower."], "sites": [{"site_under_the_outermost_atoms_Å": 0.0, "the_guest_lies": "in the site", "formation_energy_eV": {"rev-vdW-DF2": 2.04, "RPBE": 1.85, "BEEF-vdW": 1.88, "r²SCAN+rVV10": 2.16, "range": "0.31 eV, 16% of their mean size", "signs": "agree"}, "energy_over_that_at_4.4_Å_eV": {"rev-vdW-DF2": -0.47, "RPBE": -0.57, "BEEF-vdW": -0.64, "r²SCAN+rVV10": -0.61, "range": "0.17 eV, 30% of their mean size", "signs": "agree"}, "in_rev-vdW-DF2": {"move_off_the_site_Å": 0.23, "height_over_the_clean_face's_outermost_atoms_Å": 0.14, "nearest_neighbours_Å": {"Co": [2.42, 2.42, 2.46, 2.51, 2.53], "Si": [2.57, 2.67, 2.75]}, "bader_charge_e": -0.52, "largest_move_of_a_film_atom_Å": 0.12, "it_and_its_neighbours_Å": "Ir 0.00 0.00 0.14; Co -1.02 2.19 -0.06; Co 2.18 -0.03 -0.91; Co -1.03 -2.22 -0.11; Co -0.11 -0.97 -2.17; Co -2.33 -0.06 -0.84; Si 1.24 2.14 -0.58; Si 1.21 -2.26 -0.59; Si -0.92 1.27 -2.12"}}, {"site_under_the_outermost_atoms_Å": 0.6, "the_guest_lies": "in the site", "formation_energy_eV": {"rev-vdW-DF2": 1.88, "RPBE": 1.76, "BEEF-vdW": 1.81, "r²SCAN+rVV10": 2.04, "range": "0.28 eV, 15% of their mean size", "signs": "agree"}, "energy_over_that_at_4.4_Å_eV": {"rev-vdW-DF2": -0.63, "RPBE": -0.66, "BEEF-vdW": -0.71, "r²SCAN+rVV10": -0.73, "range": "0.10 eV, 15% of their mean size", "signs": "agree"}, "in_rev-vdW-DF2": {"move_off_the_site_Å": 0.07, "height_over_the_clean_face's_outermost_atoms_Å": -0.64, "nearest_neighbours_Å": {"Co": [2.35, 2.38, 2.44, 2.48, 2.52, 2.59], "Si": [2.61, 2.66, 2.72, 2.82, 2.83]}, "bader_charge_e": -0.56, "largest_move_of_a_film_atom_Å": 0.15, "it_and_its_neighbours_Å": "Ir 0.00 0.00 -0.64; Co -2.27 0.06 -0.02; Co 2.30 0.06 -0.03; Co 0.97 -2.23 -0.79; Co 0.97 2.27 -0.84; Co -1.34 1.42 -2.24; Co 0.02 -0.87 -3.08; Si -1.32 -2.14 0.04; Si -1.30 2.24 -0.02; Si -2.11 -0.80 -2.16; Si 0.88 1.37 -2.94; Si 2.25 -0.82 -2.15"}}, {"site_under_the_outermost_atoms_Å": 3.0, "the_guest_lies": "in the site", "formation_energy_eV": {"rev-vdW-DF2": 2.41, "RPBE": 2.32, "BEEF-vdW": 2.42, "r²SCAN+rVV10": 2.67, "range": "0.35 eV, 14% of their mean size", "signs": "agree"}, "energy_over_that_at_4.4_Å_eV": {"rev-vdW-DF2": -0.09, "RPBE": -0.09, "BEEF-vdW": -0.1, "r²SCAN+rVV10": -0.1, "range": "0.01 eV, of values near zero", "signs": "agree"}, "in_rev-vdW-DF2": {"move_off_the_site_Å": 0.03, "height_over_the_clean_face's_outermost_atoms_Å": -2.96, "nearest_neighbours_Å": {"Co": [2.48, 2.51, 2.53, 2.53, 2.53, 2.54, 2.57], "Si": [2.55, 2.63, 2.66, 2.66, 2.67, 2.68]}, "bader_charge_e": -0.76, "largest_move_of_a_film_atom_Å": 0.31, "it_and_its_neighbours_Å": "Ir 0.00 0.00 -2.96; Co -2.32 0.12 -2.07; Co -0.96 2.32 -2.90; Co 1.45 -1.41 -4.47; Co -0.99 -2.33 -3.02; Co -0.16 1.03 -0.65; Co 2.38 0.03 -2.08; Si 1.32 -2.06 -2.22; Co 0.06 0.95 -5.35; Si -0.78 -1.32 -5.10; Si 2.12 0.81 -4.33; Si 1.30 2.18 -2.16; Si -2.13 0.85 -4.32; Si -0.87 -1.25 -0.75"}}, {"site_under_the_outermost_atoms_Å": 4.4, "the_guest_lies": "in the site", "formation_energy_eV": {"rev-vdW-DF2": 2.5, "RPBE": 2.42, "BEEF-vdW": 2.52, "r²SCAN+rVV10": 2.77, "range": "0.35 eV, 14% of their mean size", "signs": "agree"}, "in_rev-vdW-DF2": {"move_off_the_site_Å": 0.13, "height_over_the_clean_face's_outermost_atoms_Å": -4.32, "nearest_neighbours_Å": {"Co": [2.52, 2.52, 2.52, 2.53, 2.53, 2.54, 2.54], "Si": [2.57, 2.61, 2.63, 2.65, 2.68, 2.69]}, "bader_charge_e": -0.77, "largest_move_of_a_film_atom_Å": 0.34, "it_and_its_neighbours_Å": "Ir 0.00 0.00 -4.32; Co -2.33 -0.05 -5.27; Co -0.95 -2.33 -4.39; Co 1.44 1.45 -2.83; Co -0.04 -0.99 -6.65; Co -0.99 2.33 -4.31; Co 2.34 -0.01 -5.30; Co 0.06 -0.97 -1.97; Si 1.30 2.06 -5.12; Si -0.79 1.32 -2.22; Si 2.11 -0.81 -2.98; Si -2.15 -0.85 -3.01; Si 1.30 -2.18 -5.16; Si -0.86 1.27 -6.52"}}], "doubts": ["Some of these results are doubtful; see the notes after them."], "notes_on_the_results": {"doubts": ["The clean slab may be a magnet, as its test with spin gave no usable energy."]}, "run_times": ["rev-vdW-DF2 single points on a crystal at several volumes in VASP, 3 runs (1 to 8 atoms): 359 to 525 s each on 16 vCPUs (AMD EPYC).", "RPBE single points on a crystal at several volumes in VASP, 3 runs (1 to 8 atoms): 23 to 93 s each on 16 vCPUs (AMD EPYC).", "BEEF-vdW single points on a crystal at several volumes in VASP, 3 runs (1 to 8 atoms): 226 to 598 s each on 16 vCPUs (AMD EPYC, Intel Xeon).", "r²SCAN+rVV10 single points on a crystal at several volumes in VASP, 3 runs (1 to 8 atoms): 80 to 367 s each on 16 vCPUs (AMD EPYC).", "a search with the learned potential PET-MAD, 5 runs (80 atoms): 64 to 114 s each on 16 vCPUs (AMD EPYC).", "rev-vdW-DF2 relaxation of a slab in VASP, with the learned potential PET-MAD choosing the steps, 6 runs (80 atoms): 672 to 1,248 s each on 16 vCPUs (AMD EPYC, Intel Xeon).", "rev-vdW-DF2 single point on a slab in VASP, with Bader's charges by critic2, 5 runs (80 atoms): 591 to 841 s each on 16 vCPUs (AMD EPYC, Intel Xeon).", "RPBE, BEEF-vdW and r²SCAN+rVV10 single points on a slab in VASP, 5 runs (80 atoms): 2,099 to 3,379 s each on 16 vCPUs (AMD EPYC, Intel Xeon).", "rev-vdW-DF2 test for spin in VASP, 5 runs (80 atoms): 2,494 to 12,117 s each on 16 vCPUs (AMD EPYC, Intel Xeon)."]}